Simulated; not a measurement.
{"material": "Cmcm V₂B₃(010) on P-6m2 ZrTe(10-10)", "family": "joints between two conductors", "design": {"substrate": "ZrTe", "film": "V2B3", "fit": 1}, "method": "One abrupt interface between two stoichiometric slabs in vacuum, at 0 K, with the film strained to the substrate. Indices are on the axes of each space group's standard setting. Each crystal was relaxed beforehand in r²SCAN+rVV10 in VASP. The learned potential PET-MAD ranked its faces and endings, and with D3 chose the arrangement, and but for magnetic metals and some other magnets set the film's thinning and inner displacements and each slab's far face, which DFT holds as they are. On earlier builds of our DFT code (PAW, 480 eV, dipole correction), r²SCAN+rVV10 first relaxed up to 6 Å on each side of the interface, and the same atoms of each slab alone, for up to three pairs of endings. The values are those of the pair with the highest work of separation less the cost of its two cuts, which is the potential's less what the bare slabs gain in DFT.", "check_against_measurements": {"summary": "The works were compared with published values for 30 pairs. The 6 pairs of solid elements, whose values rest on estimated surface energies, were 0.27 J/m² off (root mean square), but the 24 of a metal on a carbide, nitride or boride, mostly measured as liquid drops and then raised by 28% (the median by which the solid metals' calculated surface energies exceed their liquids' measured surface tensions), were 1.3 J/m² too high on average, and their differences hardly beat predicting none (1.15 against 1.26 J/m²). The work functions of 41 faces, nearly all of elements, were 0.31 eV off, and 0.11 eV too low on average. Works between other compounds, and the distance, are unchecked. About a fifth of the library was added after this comparison: most of its magnets, ordered alloys and semimetals, every crystal of over 24 atoms, and those with Pr, Nd or a noble gas.", "properties": {"work of separation": {"bar": "missed, with an error in a change of 1.18 J/m², against a bar of 0.45 and 1.44 for predicting no change", "least_change_taken_as_resolved": "1.45 J/m²"}, "contact potential": {"bar": "missed, with an error in a change of 0.41 eV, against a bar of 0.30 and 0.82 for predicting no change", "least_change_taken_as_resolved": "0.45 eV"}}}, "warnings": ["Nothing tests how far the two crystals would react in time, or whether this interface could be grown. Other faces, endings or oxygen contents can give very different values."], "caution": "Some of these results are doubtful; see the notes after them.", "substrate": {"formula": "ZrTe", "space_group": "P-6m2", "lattice_lengths_A": [3.785, 3.785, 3.873], "face": "(10-10)", "cells_in_the_ending": 1, "outer_planes_before_relaxing": "Te, Zr at 1.1 Å", "on_the_relaxed_bare_face": "each element's outermost atom lies at a depth of 0.0 Å for Te and 1.2 Å for Zr", "bare_work_function_eV": 4.61}, "film": {"formula": "V2B3", "space_group": "Cmcm", "lattice_lengths_A": [3.02, 18.328, 2.968], "face": "(010)", "cells_in_the_ending": 1, "outer_planes_before_relaxing": "V, B at 0.7 Å, B at 1.6 Å, V at 2.5 Å", "on_the_relaxed_bare_face": "each element's outermost atom lies at a depth of 0.0 Å for V and 0.6 Å for B", "note": "The lattice lengths are the unstrained crystal's, and the bare levels the strained film's.", "bare_work_function_eV": null}, "fit": "8 cells of V₂B₃(010) on 5 of ZrTe(10-10), with [10-1] along [2-423], in 73.3 Å² and 200 atoms; the film is strained by +1.8% and +0.4% in the plane and −0.2% along its normal", "values": {"work_of_separation_J_per_m2": null, "shortest_distance_across_A": 2.56, "contact_potential_eV": null}, "standard_errors": {}, "definitions": {"work_of_separation_J_per_m2": "The energy to part the interface into two relaxed slabs, with the film still strained.", "shortest_distance_across_A": "The shortest distance between an atom of the substrate and one of the film.", "contact_potential_eV": "The film's work function less the substrate's, on the bare faces that join."}, "search": ["ZrTe ends, before relaxing and in one cell of its face, in Te, Zr at 1.1 Å", "V₂B₃ ends, before relaxing and in one cell of its face, in V, B at 0.7 Å, B at 1.6 Å, V at 2.5 Å"], "other_endings": [], "bonding": "shortest distance across 2.56 Å (V–Te, the film's atom first); contacts within 1.17 times their covalent radii and 0.7 Å of both atoms' shortest: V–Te 12.3 per nm² at 2.56–2.91 Å, V–Zr 1.4 per nm² at 3.40 Å", "structure": {"cell_A": [[-7.571, 3.873, 0.0], [-3.785, -7.747, 0.0], [0.0, 0.0, 43.2]], "symbols": "Zr Te Zr Te Zr Te Zr Te Zr Te Zr Te Zr Te Zr Te Zr Te Zr Te Zr Te Zr Te Zr Te Zr Te Zr Te Zr Te Zr Te Zr Te Zr Te Zr Te V B B V B B V B B V V B B V B B V B B V V B B V B B V B B V V B B V B B V B B V V B B V B B V B B V V B B V B B V B B V V B B V B B V B B V V B B V B B V B B V V B B V B B V B B V V B B V B B V B B V V B B V B B V B B V V B B V B B V B B V V B B V B B V B B V V B B V B B V B B V V B B V B B V B B V V B B V B B V B B V", "substrate_atoms": 40, "positions_from_the_learned_potential_A": [[-5.69, -3.87, 6.89], [-3.8, -1.94, 7.64], [-7.57, -3.87, 9.85], [-5.68, -1.94, 10.96], [-5.68, -3.87, 13.13], [-3.78, -1.94, 14.22], [-7.61, -3.88, 16.39], [-5.68, -1.93, 17.41], [-5.69, 0.0, 6.89], [-3.8, 1.94, 7.64], [-7.57, -0.0, 9.85], [-5.68, 1.94, 10.96], [-5.67, -0.0, 13.13], [-3.79, 1.94, 14.22], [-7.6, 0.02, 16.4], [-5.71, 1.9, 17.56], [-1.9, -3.87, 6.89], [-7.58, 1.94, 7.64], [-3.79, -3.87, 9.85], [-1.9, -1.94, 10.96], [-9.46, -0.0, 13.14], [-7.57, 1.93, 14.23], [-3.75, -3.9, 16.4], [-1.91, -1.89, 17.57], [-1.9, 0.0, 6.89], [-3.8, -5.81, 7.64], [-3.79, -0.0, 9.85], [-5.68, -5.81, 10.96], [-1.89, -0.0, 13.15], [-3.79, -5.81, 14.23], [-3.74, 0.01, 16.38], [-5.65, -5.77, 17.55], [-9.48, -3.87, 6.89], [-7.58, -1.94, 7.64], [-0.0, -0.0, 9.85], [-9.47, -1.94, 10.96], [-9.46, -3.87, 13.15], [-7.58, -1.93, 14.22], [-3.78, -7.75, 16.38], [-9.45, -1.98, 17.57], [-4.73, 0.0, 36.31], [-2.83, -0.97, 35.81], [-5.2, 1.46, 34.85], [-3.31, 0.49, 33.94], [-5.2, 1.46, 33.12], [-2.84, -0.96, 32.27], [-4.73, 0.0, 31.4], [-7.57, -5.8, 30.54], [-5.2, 1.46, 29.6], [-3.31, 0.49, 28.95], [-5.2, 1.46, 27.3], [-3.31, 0.49, 26.65], [-4.73, 0.01, 25.71], [-7.57, -5.81, 24.85], [-4.73, 0.01, 24.0], [-3.31, 0.49, 23.14], [-4.25, -1.45, 22.31], [-3.32, 0.51, 21.4], [-4.73, 0.01, 20.51], [-2.84, -0.98, 19.9], [-8.51, 1.94, 36.31], [-6.62, 0.97, 35.81], [-1.42, -0.48, 34.85], [-7.1, 2.43, 33.94], [-1.42, -0.48, 33.12], [-6.62, 0.97, 32.27], [-0.94, -1.93, 31.4], [-3.78, -7.74, 30.54], [-1.42, -0.48, 29.6], [-7.1, 2.43, 28.95], [-1.42, -0.48, 27.3], [-7.1, 2.43, 26.65], [-0.94, -1.93, 25.71], [-3.78, -7.74, 24.85], [-8.52, 1.94, 23.99], [-7.1, 2.43, 23.15], [-8.05, 0.49, 22.29], [-7.09, 2.44, 21.41], [-8.51, 1.94, 20.53], [-6.62, 0.98, 19.9], [-5.67, -6.77, 36.31], [-11.35, -3.87, 35.81], [-6.15, -5.32, 34.85], [-4.26, -6.29, 33.94], [-6.15, -5.32, 33.12], [-3.78, -7.74, 32.27], [-5.68, -6.77, 31.4], [-4.73, -4.84, 30.54], [-6.15, -5.32, 29.6], [-4.26, -6.29, 28.95], [-6.15, -5.32, 27.3], [-4.26, -6.29, 26.65], [-5.68, -6.77, 25.71], [-4.73, -4.84, 24.85], [-5.68, -6.77, 23.99], [-4.26, -6.29, 23.15], [-1.43, -0.48, 22.3], [-4.26, -6.3, 21.42], [-1.89, 0.95, 20.53], [-11.35, -3.87, 19.85], [-6.62, -3.87, 36.31], [-4.73, -4.84, 35.81], [-7.09, -2.42, 34.85], [-5.2, -3.38, 33.94], [-7.1, -2.42, 33.12], [-4.73, -4.84, 32.27], [-6.62, -3.87, 31.4], [-5.68, -1.93, 30.54], [-7.1, -2.42, 29.6], [-5.2, -3.38, 28.95], [-7.1, -2.42, 27.3], [-5.2, -3.38, 26.65], [-6.62, -3.87, 25.71], [-5.68, -1.93, 24.85], [-6.62, -3.87, 23.99], [-5.2, -3.39, 23.15], [-6.15, -5.33, 22.29], [-5.2, -3.41, 21.43], [-6.62, -3.87, 20.51], [-4.73, -4.84, 19.9], [-9.46, -4.84, 36.31], [-7.56, -5.81, 35.81], [-9.93, -3.38, 34.85], [-8.04, -4.35, 33.94], [-9.93, -3.38, 33.12], [-7.57, -5.81, 32.27], [-9.46, -4.84, 31.4], [-8.52, -2.9, 30.54], [-9.94, -3.38, 29.6], [-8.04, -4.35, 28.95], [-9.93, -3.38, 27.3], [-8.04, -4.35, 26.65], [-9.46, -4.84, 25.71], [-8.52, -2.9, 24.85], [-9.46, -4.84, 23.99], [-8.04, -4.36, 23.14], [-5.2, 1.46, 22.29], [-8.03, -4.37, 21.4], [-9.46, -4.81, 20.53], [-7.56, -5.81, 19.76], [-10.41, -1.93, 36.31], [-8.51, -2.9, 35.81], [-3.31, -4.35, 34.85], [-8.99, -1.45, 33.94], [-3.31, -4.35, 33.12], [-8.51, -2.9, 32.27], [-2.84, -5.81, 31.4], [-1.89, -3.87, 30.54], [-3.31, -4.35, 29.6], [-8.99, -1.45, 28.95], [-3.31, -4.35, 27.3], [-8.99, -1.45, 26.65], [-2.84, -5.81, 25.71], [-1.89, -3.87, 24.85], [-2.84, -5.8, 23.99], [-8.99, -1.44, 23.14], [-9.93, -3.38, 22.3], [-8.99, -1.43, 21.41], [-2.85, -5.81, 20.53], [-8.51, -2.89, 19.9], [-3.78, -2.9, 36.31], [-9.46, 0.0, 35.81], [-4.26, -1.45, 34.85], [-2.36, -2.42, 33.94], [-4.26, -1.45, 33.12], [-1.89, -3.87, 32.27], [-3.78, -2.9, 31.4], [-2.84, -0.96, 30.54], [-4.26, -1.45, 29.6], [-2.36, -2.42, 28.95], [-4.26, -1.45, 27.3], [-2.36, -2.42, 26.65], [-3.78, -2.9, 25.71], [-2.84, -0.96, 24.85], [-3.78, -2.9, 24.0], [-2.36, -2.42, 23.14], [-3.3, -4.36, 22.29], [-2.36, -2.43, 21.41], [-3.78, -2.92, 20.51], [-9.46, 0.0, 19.77], [-7.57, -0.96, 36.31], [-5.67, -1.94, 35.81], [-8.04, 0.49, 34.85], [-6.15, -0.48, 33.94], [-8.04, 0.49, 33.12], [-5.68, -1.93, 32.27], [-7.57, -0.96, 31.4], [-6.62, 0.97, 30.54], [-8.04, 0.49, 29.6], [-6.15, -0.48, 28.95], [-8.04, 0.49, 27.3], [-6.15, -0.48, 26.65], [-7.57, -0.96, 25.71], [-6.62, 0.97, 24.85], [-7.57, -0.96, 24.0], [-6.15, -0.47, 23.15], [-7.1, -2.42, 22.31], [-6.15, -0.46, 21.43], [-7.57, -0.95, 20.51], [-5.67, -1.93, 19.98]], "relaxed_positions_A": [[-5.69, -3.87, 6.89], [-3.8, -1.94, 7.64], [-7.57, -3.87, 9.85], [-5.68, -1.94, 10.96], [-5.68, -3.87, 13.15], [-3.78, -1.94, 14.24], [-7.6, -3.88, 16.43], [-5.68, -1.94, 17.39], [-5.69, 0.0, 6.89], [-3.8, 1.94, 7.64], [-7.57, -0.0, 9.85], [-5.68, 1.94, 10.96], [-5.67, -0.0, 13.15], [-3.79, 1.94, 14.25], [-7.58, 0.02, 16.43], [-5.71, 1.92, 17.57], [-1.9, -3.87, 6.89], [-7.58, 1.94, 7.64], [-3.79, -3.87, 9.85], [-1.9, -1.94, 10.96], [-9.46, -0.0, 13.15], [-7.57, 1.93, 14.24], [-3.77, -3.89, 16.42], [-1.9, -1.93, 17.57], [-1.9, 0.0, 6.89], [-3.8, -5.81, 7.64], [-3.79, -0.0, 9.85], [-5.68, -5.81, 10.96], [-1.9, -0.0, 13.15], [-3.79, -5.81, 14.24], [-3.76, 0.01, 16.43], [-5.65, -5.79, 17.57], [-9.48, -3.87, 6.89], [-7.58, -1.94, 7.64], [-0.0, -0.0, 9.85], [-9.47, -1.94, 10.96], [-9.46, -3.88, 13.15], [-7.58, -1.94, 14.24], [-3.79, -7.75, 16.44], [-9.46, -1.95, 17.57], [-4.73, 0.0, 36.33], [-2.83, -0.97, 35.83], [-5.2, 1.46, 34.86], [-3.31, 0.49, 33.96], [-5.2, 1.46, 33.13], [-2.84, -0.96, 32.28], [-4.73, 0.0, 31.42], [-7.57, -5.81, 30.56], [-5.2, 1.46, 29.62], [-3.31, 0.49, 28.97], [-5.2, 1.46, 27.32], [-3.31, 0.49, 26.66], [-4.73, 0.0, 25.73], [-7.57, -5.81, 24.86], [-4.73, 0.01, 24.01], [-3.31, 0.49, 23.14], [-4.25, -1.44, 22.3], [-3.32, 0.5, 21.4], [-4.73, -0.0, 20.51], [-2.84, -0.97, 19.87], [-8.51, 1.94, 36.33], [-6.62, 0.97, 35.83], [-1.42, -0.48, 34.86], [-7.1, 2.43, 33.96], [-1.42, -0.48, 33.13], [-6.62, 0.97, 32.28], [-0.94, -1.93, 31.42], [-3.78, -7.74, 30.56], [-1.42, -0.48, 29.62], [-7.1, 2.43, 28.97], [-1.42, -0.48, 27.32], [-7.09, 2.43, 26.66], [-0.94, -1.93, 25.73], [-3.78, -7.74, 24.86], [-8.51, 1.94, 24.0], [-7.09, 2.43, 23.15], [-8.05, 0.49, 22.29], [-7.09, 2.43, 21.41], [-8.5, 1.94, 20.52], [-6.62, 0.97, 19.88], [-5.67, -6.77, 36.33], [-11.35, -3.87, 35.83], [-6.15, -5.32, 34.86], [-4.26, -6.29, 33.96], [-6.15, -5.32, 33.13], [-3.78, -7.74, 32.28], [-5.68, -6.77, 31.42], [-4.73, -4.84, 30.56], [-6.15, -5.32, 29.62], [-4.26, -6.29, 28.97], [-6.15, -5.32, 27.32], [-4.26, -6.29, 26.66], [-5.68, -6.77, 25.73], [-4.73, -4.84, 24.86], [-5.68, -6.77, 24.0], [-4.26, -6.29, 23.15], [-1.42, -0.48, 22.29], [-4.26, -6.3, 21.41], [-1.89, 0.94, 20.52], [-11.35, -3.87, 19.84], [-6.62, -3.87, 36.33], [-4.72, -4.84, 35.83], [-7.09, -2.42, 34.86], [-5.2, -3.38, 33.96], [-7.09, -2.42, 33.13], [-4.73, -4.84, 32.28], [-6.62, -3.87, 31.42], [-5.68, -1.93, 30.56], [-7.1, -2.42, 29.62], [-5.2, -3.38, 28.97], [-7.1, -2.42, 27.32], [-5.2, -3.38, 26.66], [-6.62, -3.87, 25.73], [-5.68, -1.93, 24.86], [-6.62, -3.88, 24.01], [-5.2, -3.39, 23.15], [-6.15, -5.32, 22.28], [-5.2, -3.39, 21.42], [-6.62, -3.86, 20.51], [-4.73, -4.84, 19.88], [-9.46, -4.84, 36.33], [-7.56, -5.81, 35.83], [-9.93, -3.38, 34.86], [-8.04, -4.35, 33.96], [-9.93, -3.39, 33.13], [-7.57, -5.81, 32.28], [-9.46, -4.84, 31.42], [-8.51, -2.9, 30.56], [-9.93, -3.38, 29.62], [-8.04, -4.35, 28.97], [-9.93, -3.38, 27.32], [-8.04, -4.35, 26.66], [-9.46, -4.84, 25.73], [-8.51, -2.9, 24.86], [-9.46, -4.84, 24.0], [-8.04, -4.36, 23.14], [-5.21, 1.46, 22.28], [-8.03, -4.36, 21.4], [-9.46, -4.81, 20.52], [-7.57, -5.81, 19.75], [-10.4, -1.93, 36.33], [-8.51, -2.9, 35.83], [-3.31, -4.35, 34.86], [-8.99, -1.45, 33.96], [-3.31, -4.35, 33.13], [-8.51, -2.9, 32.28], [-2.84, -5.81, 31.42], [-1.89, -3.87, 30.56], [-3.31, -4.35, 29.62], [-8.99, -1.45, 28.97], [-3.31, -4.35, 27.32], [-8.99, -1.45, 26.66], [-2.84, -5.81, 25.73], [-1.89, -3.87, 24.86], [-2.84, -5.8, 24.0], [-8.99, -1.44, 23.14], [-9.93, -3.38, 22.29], [-8.99, -1.45, 21.39], [-2.85, -5.81, 20.52], [-8.51, -2.9, 19.87], [-3.78, -2.9, 36.33], [-9.46, 0.0, 35.83], [-4.25, -1.45, 34.86], [-2.36, -2.42, 33.96], [-4.26, -1.45, 33.13], [-1.89, -3.87, 32.28], [-3.78, -2.9, 31.42], [-2.84, -0.96, 30.56], [-4.26, -1.45, 29.62], [-2.36, -2.42, 28.97], [-4.26, -1.45, 27.32], [-2.36, -2.42, 26.66], [-3.78, -2.9, 25.73], [-2.84, -0.96, 24.86], [-3.78, -2.9, 24.0], [-2.36, -2.42, 23.14], [-3.31, -4.35, 22.29], [-2.36, -2.42, 21.39], [-3.78, -2.91, 20.51], [-9.46, 0.0, 19.73], [-7.57, -0.96, 36.33], [-5.67, -1.94, 35.83], [-8.04, 0.49, 34.86], [-6.15, -0.48, 33.96], [-8.04, 0.49, 33.13], [-5.68, -1.93, 32.28], [-7.57, -0.96, 31.42], [-6.62, 0.97, 30.56], [-8.04, 0.49, 29.62], [-6.15, -0.48, 28.97], [-8.04, 0.49, 27.32], [-6.15, -0.48, 26.66], [-7.57, -0.96, 25.73], [-6.62, 0.97, 24.86], [-7.57, -0.96, 24.0], [-6.15, -0.47, 23.15], [-7.1, -2.42, 22.3], [-6.15, -0.47, 21.42], [-7.57, -0.96, 20.51], [-5.68, -1.93, 19.95]], "largest_force_eV_per_A": 0.018}, "notes_on_the_results": {"warnings": [""], "why_null": "Values of bare_work_function_eV, work_of_separation_J_per_m2 and contact_potential_eV that aren't known to be sound are left out."}, "run_times": ["structure search with the learned potential PET-MAD and D3 (200 atoms): 271 s on 16 vCPUs (AMD EPYC).", "r²SCAN+rVV10 relaxation of a slab in our DFT code, 2 runs (160 to 200 atoms): 111 to 352 s each on 16 vCPUs (AMD EPYC, Intel Xeon).", "r²SCAN+rVV10 single point of a slab in our DFT code, 2 runs (160 to 200 atoms): 178 to 1,010 s each on 16 vCPUs (AMD EPYC, Intel Xeon).", "r²SCAN+rVV10 relaxation of a slab in our DFT code (40 atoms): 119 s on 16 vCPUs (AMD EPYC).", "r²SCAN+rVV10 single point of a slab in our DFT code (40 atoms): 140 s on 16 vCPUs (AMD EPYC).", "r²SCAN+rVV10 single point of a slab in our DFT code, 2 runs (160 to 200 atoms): 167 to 927 s each on 16 vCPUs (Intel Xeon).", "r²SCAN+rVV10 single point of a slab in our DFT code, 2 runs (40 atoms): 68 to 433 s each on 8 vCPUs (Intel Xeon).", "r²SCAN+rVV10 relaxation of a slab in our DFT code (40 atoms): 385 s on 8 vCPUs (Intel Xeon)."]}